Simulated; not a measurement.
{"step": "CHCHCHCHC* → CHCHCHC* + CH*", "face": "Ir(111)", "about": "Part of a network of reactions for the thermal atomic layer deposition of Ir on itself. The slab was cut from the crystal at rev-vdW-DF2's lattice (a = 3.859 Å), and is 11.1 Å thick, with its lowest 67% of atoms held. In rev-vdW-DF2's tests of this slab with Cl, CO and an adatom, a finer k-mesh than the energies' moved an energy of adsorption by up to 0.02 eV (1.0%), a wider cell (where the site was the same) by 0.05 eV (2.3%), and more held layers by 0.06 eV (2.9%), where the percentages are of those energies' mean size.", "method": "Plane-wave PAW DFT in our DFT code. rev-vdW-DF2 made the structures and vibrations, from starts that learned potentials proposed, and r²SCAN+rVV10, optB88-vdW and RPBE are single points on those structures. optB88-vdW is close kin to rev-vdW-DF2, so their agreement shows little, and RPBE has no dispersion, so it binds large fragments too weakly. A star marks what is adsorbed. Each fragment is alone in its cell on a clean face, where a film that grows is crowded and rough. Energies are electronic, with no zero-point energy unless they say so. The slab is Ir96, with its lowest 64 atoms held, in a cell of 1.03 nm² by 27.5 Å, with a dipole correction. Its k-mesh is 2×2 shifted for structures and 3×3 shifted for energies, which are extrapolated from a Gaussian smearing of 0.2 eV. Each energy had a search for lower electronic states. rev-vdW-DF2's also tested for a magnet, and the other methods have spin only where it found one. Wavenumbers are with the slab held still, so by the reduced mass the stretch of a bond to one of its atoms is too low, by up to about half where that atom is much the lighter. Reactants and products are each at their lowest found, and apart, from runs that aren't among those timed here. Atoms count as bonded within 1.22 times the sum of their covalent radii plus 0.1 Å, and hollows of different stacking aren't told apart.", "search": "The learned potential PET-MAD began 18 scans and 40 guesses with the bonds half made, and refined the lowest, which it also tried at 24 other places. Another learned potential climbed from 32 copies of the lowest tops. DFT tried 2 of the lowest paths, and a lower one may exist. Moves between sites and conformers are taken to be faster than the step. One calculator jumped between all these structures, which is the likely cause of any warning on its trajectory's energy.", "known_errors": ["Against 15 barriers of small molecules on Ru, Rh, Ir and NiAl, derived from measurements (three are those of functionals that match molecular beams, one of them RPBE), the mean absolute error was 0.41 eV (46% of the mean size) in rev-vdW-DF2, 0.50 (55%) in r²SCAN+rVV10, 0.35 (39%) in optB88-vdW and 0.16 (18%) in RPBE. On average rev-vdW-DF2 put the 7 from the gas 0.56 eV (77%) too low, the 5 splittings on the surface 0.29 eV (31%) too low and the 3 recombinations 0.28 eV (22%) too high. In rev-vdW-DF2, 29 differences between them of over 0.2 eV (0.87 on average) were 58% off, and 86% had the right sign. So rev-vdW-DF2 missed our pass mark (0.2 eV and 25%, with differences under 50% off and 85% right in sign). RPBE met it. Trends between faces are barely tested. No measured case had a halogen, a precursor or a large ligand, or was on Mo or a silicide.", "A random 162 steps were searched again on PET-MAD alone, about three times as hard and from another seed. In rev-vdW-DF2 its top was over 0.1 eV lower (about 14% of a typical barrier) in 24, and that much higher in 11. Only 10 of the lower ones were converged saddles that lead to the products, and those were at most 0.5 eV lower.", "As a test of the program alone, VASP made r²SCAN+rVV10 single points on the same structures for 1099 steps of smaller fragments without spin. Its barriers differed from our DFT code's by a mean 0.004 eV (0.6% of their mean size), and by at most 0.03."], "outcome": "The top is a saddle that was converged on DFT's forces, with a negative curvature along its mode. DFT relaxations from its two sides gave the structures before and after it. Those could stop at 0.05 eV/Å, so either may be a shelf and no true minimum.", "top_above_the_reactants_eV": {"rev-vdW-DF2": 1.13, "r²SCAN+rVV10": 1.17, "optB88-vdW": 1.12, "RPBE": 1.06, "range": "0.11 eV, 10% of their mean size (0.05 eV without RPBE)"}, "reaction_energy_eV": {"rev-vdW-DF2": -0.05, "r²SCAN+rVV10": -0.13, "optB88-vdW": 0.01, "RPBE": -0.06, "range": "0.14 eV, of values near zero (0.14 eV without RPBE)", "signs": "too near zero to tell"}, "rates": {"about": "By transition-state theory, at kT/h over the highest in free energy of the top and the two sides, with no tunnelling, diffusion or count of equivalent paths. Where two fragments meet, a constant is per site, and is to be multiplied by both coverages. The adsorbate's atoms vibrate harmonically on a rigid slab, with imaginary modes and those under 50 cm⁻¹ raised to that, which understates the entropy of what is loosely bound.", "°C": [200, 300, 400], "forward": {"rev-vdW-DF2_zero_point_change_to_the_top_eV": -0.09, "rev-vdW-DF2_prefactor_over_the_top_at_300_°C_per_s": "1.6e+13", "log10_rate_constant_per_s": {"rev-vdW-DF2": [2.0, 4.0, 5.5], "r²SCAN+rVV10": [1.5, 3.6, 5.1], "optB88-vdW": [2.1, 4.1, 5.5], "RPBE": [2.8, 4.7, 6.0], "range": [1.3, 1.1, 0.9], "range_without_RPBE": [0.6, 0.5, 0.4]}}, "backward": {"rev-vdW-DF2_zero_point_change_to_the_top_eV": 0.0, "rev-vdW-DF2_prefactor_over_the_top_at_300_°C_per_s": "1.4e+13", "log10_rate_constant_per_s": {"rev-vdW-DF2": [0.5, 2.7, 4.3], "r²SCAN+rVV10": [-0.8, 1.7, 3.4], "optB88-vdW": [1.3, 3.4, 4.9], "RPBE": [1.2, 3.3, 4.8], "range": [2.1, 1.7, 1.5], "range_without_RPBE": [2.1, 1.7, 1.5]}}}, "in_rev-vdW-DF2": {"apart": {"CHCHCHCHC*": "C to 3 Ir; C to 1 Ir (×3); C to 2 Ir", "CH*": "C to 3 Ir", "CHCHCHC*": "C to 3 Ir; C to 1 Ir (×2); C to 2 Ir"}, "along_the_path": {"before": {"eV_against_the_top_on_the_structures_mesh": -1.11, "parting_C6–C8_Å": 1.47, "bonded": "C to 3 Ir; C to 1 Ir (×3); C to 2 Ir"}, "top": {"eV_against_the_top_on_the_structures_mesh": 0.0, "parting_C6–C8_Å": 1.88, "bonded": "C to 3 Ir (×2); C to 1 Ir (×2)"}, "after": {"eV_against_the_top_on_the_structures_mesh": -0.7, "parting_C6–C8_Å": 2.9, "bonded": "C to 3 Ir (×2); C to 1 Ir (×2); C to 2 Ir"}}, "at_the_top": {"bonds_to_the_slab_Å": {"C1–Ir(s)": [1.99, 2.01, 2.08], "C2–Ir(s)": [2.29], "C6–Ir(s)": [2.07], "C8–Ir(s)": [2.03, 2.05, 2.12]}, "own_bonds_Å": {"C1–C2": 1.43, "C2–H3": 1.09, "C2–C4": 1.44, "C4–H5": 1.1, "C4–C6": 1.38, "C6–H7": 1.09, "C6–C8": 1.88, "C8–H9": 1.1}, "bader_charge_e": -0.63, "bader_charges_e": {"C1": -0.37, "C2": -0.05, "H3": 0.07, "C4": 0.01, "H5": 0.05, "C6": -0.13, "H7": 0.06, "C8": -0.37, "H9": 0.12}, "work_function_eV": {"clean": 5.75, "with_it": 4.76}, "d_band_centre_of_the_bonded_atoms_when_clean_eV": -2.13, "largest_move_of_a_slab_atom_Å": 0.21, "wavenumbers_cm-1": "410i 182 221 292 347 377 472 490 501 553 591 673 727 784 870 900 957 981 1132 1181 1252 1345 1435 2983 3030 3048 3055", "structure_Å": "C1 0.00 0.00 1.29; C2 -0.94 -0.50 2.26; H3 -0.66 -1.41 2.79; C4 -1.99 0.30 2.83; H5 -2.33 0.02 3.83; C6 -2.59 1.39 2.24; H7 -3.28 1.99 2.84; C8 -1.34 2.54 1.43; H9 -1.14 3.00 2.40; Ir(s) 1.38 -0.77 0.09; Ir(s) 0.01 1.67 0.18; Ir(s) -1.45 -0.81 0.05; Ir(s) -2.82 1.65 0.20; Ir(s) -1.41 4.06 0.04"}}, "run_times": ["a search for a fragment's poses with the learned potential PET-MAD (105 atoms): 768 s on 16 vCPUs (AMD EPYC).", "a search for a step's saddles with the learned potential PET-MAD (105 atoms): 1,716 s on 16 vCPUs (AMD EPYC).", "rev-vdW-DF2 search for a saddle and its ends in our DFT code, with the learned potential PET-MAD choosing the steps (105 atoms): 1,485 s on 16 vCPUs (AMD EPYC).", "rev-vdW-DF2 relaxation of a slab in our DFT code (96 atoms): 58 s on 16 vCPUs (AMD EPYC).", "rev-vdW-DF2 single point on a slab in our DFT code, with a search for lower electronic states, 3 runs (96 to 105 atoms): 30 to 495 s each on 16 vCPUs (AMD EPYC).", "r²SCAN+rVV10 single point on a slab in our DFT code, with a search for lower electronic states, 2 runs (96 to 105 atoms): 206 to 284 s each on 16 vCPUs (AMD EPYC).", "optB88-vdW single point on a slab in our DFT code, with a search for lower electronic states, 2 runs (96 to 105 atoms): 52 to 110 s each on 16 vCPUs (AMD EPYC).", "RPBE single point on a slab in our DFT code, with a search for lower electronic states, 2 runs (96 to 105 atoms): 39 to 53 s each on 16 vCPUs (AMD EPYC).", "searches for saddles and their ends with a learned potential, and not DFT (105 atoms): 26 s on one shared H100.", "rev-vdW-DF2 force constants of an adsorbate by finite differences in our DFT code, 2 runs (105 atoms): 702 to 874 s each on 16 vCPUs (AMD EPYC)."]}